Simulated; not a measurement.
{"formula": "GaNbO4", "space_group": "I4_1md", "property": "relaxed structure and formation energy", "method": {"name": "r²SCAN", "program": "dft", "known_error": "On oxides and halides in our tests, it missed measured formation enthalpies by 0.07 eV per atom and volumes by 1% on average. Its competing phases and elements may have used any of our builds. Put on one zero, their energies agreed within 0.13 meV per atom in nine of ten, but about one magnetic run in fifty ended in another state."}, "notes": ["A learned potential took the relaxation's first steps, and DFT finished it. No distortion of lower symmetry was looked for, except any that an order of spins or orbitals brings, so the crystal may be unstable against one.", "The hull is built from a list of measured and predicted phases of these elements, in the same method. Most of those were relaxed by a learned potential and then loosely by DFT, which in a few left the potential's cell as it was.", "In our tests the cohesive energies of 22 transition metals missed by 0.4 eV per atom on average, and a compound carries its elements' errors in proportion.", "A label such as O1 counts that element's sites, in the structure's order.", "The formation energy is relative to α-Ga, bcc Nb and O₂ molecules.", "The gap in r²SCAN is typically 20 to 30% too narrow, by our tests."], "structure": {"cell": {"a": 6.566, "c": 6.049}, "sites": [["Ga", "4a", 0, 0, 0], ["Nb", "4a", 0, 0, 0.4901], ["O", "8b", 0, 0.1956, 0.7546], ["O", "8b", 0, 0.2006, 0.2592]], "relaxed_in": "r²SCAN", "before_relaxation": {"source": "a calculated one from the Alexandria database", "space_group": "I4_1md", "cell": {"a": 6.668, "c": 6.139}, "sites": [["Ga", "4a", 0, 0, 0], ["Nb", "4a", 0, 0, 0.4912], ["O", "8b", 0, 0.1949, 0.756], ["O", "8b", 0, 0.2013, 0.2617]]}}, "values": {"formation_energy_eV_per_atom": -2.514, "energy_above_hull_meV_per_atom": 52, "cohesive_energy_eV_per_atom": 5.95, "band_gap_eV": 2.38, "gap_is_direct": true, "least_direct_gap_eV": 2.38, "density_g_per_cm3": 5.77, "volume_Å3_per_atom": 10.87, "magnetic_order": "none", "dimensions_of_bonding": 3, "is_polar": true, "nearest_neighbours_Å": {"Nb–O": 1.92, "Ga–O": 1.96}, "neighbours": {"Ga": "6 O (2 at 1.96, 2 at 1.97 and 2 at 2.05 Å) [GaO₆ octahedron, angles 80 to 99°]", "Nb": "6 O (2 at 1.92, 2 at 2.00 and 2 at 2.05 Å) [NbO₆ octahedron, angles 78 to 98°]", "O1": "1 Ga at 1.96 Å and 2 Nb at 2.00 and 2.05 Å", "O2": "1 Nb at 1.92 Å and 2 Ga at 1.97 and 2.05 Å"}, "shortest_distances_of_other_pairs_Å": {"Ga–Nb": 2.96, "Ga–Ga": 3.61, "Nb–Nb": 3.61}, "lowest_mixture_of_other_formulas": [{"formula": "Nb2O5", "space_group": "C2/c", "share_of_atoms": 0.583, "formation_energy_eV_per_atom": -2.889, "structure_is_from": "the Materials Project"}, {"formula": "Ga2O3", "space_group": "C2/m", "share_of_atoms": 0.417, "formation_energy_eV_per_atom": -2.087, "structure_is_from": "the Materials Project"}], "energy_above_that_mixture_meV_per_atom": 40}, "measured": ["Measured on NbGaO4 (C2): volume 12.59 Å³/atom (diffraction)."], "notes_on_the_results": {"notes": ["Through its 6 O, Ga shares edges with 2 Nb, and corners with 4 Ga (Ga–O–Ga 128°) and 4 Nb. Through its 6 O, Nb shares edges with 2 Ga, and corners with 4 Ga and 4 Nb (Nb–O–Nb 126°).", "The crystal lies 52 meV per atom above another structure of this formula, one from the Materials Project in space group C2/m. That structure has a formation energy of −2.566 eV per atom and 12.5 Å³ per atom, and is listed with 12 atoms in its primitive cell. On its own mesh of k-points, that structure's gap is 4.1 eV in r²SCAN. The Materials Project or the COD lists a sample in that space group.", "No moments survive from a start with parallel spins.", "The band gap is direct, at Γ."]}, "run_times": {"relaxation_and_ground_state": ["The learned potential PET-MAD, first guess at the structure, which DFT may not use (12 atoms): 11 s on 4 vCPUs (AMD EPYC).", "r²SCAN single point, 2 runs (12 atoms): 8 s (4×4×4 k-mesh, spin-polarised) and 10 s (7×7×7 k-mesh) on 4 vCPUs (AMD EPYC).", "r²SCAN relaxation (12 atoms, 4×4×4 k-mesh, 6 steps): 10 s on 4 vCPUs (AMD EPYC).", "r²SCAN single point with band energies, 2 runs (12 atoms, 4×4×4 k-mesh): 6 s (bands at 3 k-points) and 11 s (bands at 59 k-points) on 4 vCPUs (AMD EPYC).", "Together these used 3.7 vCPU-minutes."]}}